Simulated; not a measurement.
{"film": "amorphous In–Zn oxide (In:Zn = 2:1)", "defect": "one added H", "method": "Plane-wave PAW DFT in VASP 6.6.1, with the potentials In_d, Ga_d_GW, Zn, O and H, at 450 eV, in a periodic amorphous cell of about 72 metal atoms, made self-consistent at the one k-point (¼, ¼, ¼). Each run begins with a rough one in PBEsol, which in a charged cell gives a BRMIX warning, as it starts from neutral atoms. Every run is a single point at a structure that r²SCAN relaxed in our DFT code, in a cell that a learned potential had quenched. A defect's structure is a minimum from a search about one site. It needn't be the lowest there, nor its charge the stable one. The cell has one defect for about 100 O, and a uniform background cancels any charge. Its O are matched to the perfect film's by the least movement, which also names any vacant site, and a distance from the defect is from the nearest of that site and its H. r²SCAN and LAK are meta-GGAs, and HSE06 is a screened hybrid. A quadrupole coupling, as NMR sees it, is C_Q = eQV_zz/h, where V_zz is the largest principal value in size of the electric field gradient at the nucleus, with the atoms at rest and no spin. η is that tensor's asymmetry, from 0 to 1, and near 1 the sign of C_Q means little. Q is 2.85783 for ²H, −25.58 for ¹⁷O, 772 for ¹¹⁵In, 107 for ⁷¹Ga and 122 for ⁶⁷Zn, in mb (Pyykkö, Mol. Phys. 116, 1328, 2018), the last good to 8%. The cores are frozen, so their polarisation is left out. The atoms described are any H, any hydroxyl's O, the nearest metal to any H on metal and, where electrons are trapped, the nearby metal or pair of metals whose spheres gain most s electrons in r²SCAN. Beside an H, those must also match the metals that hold the electrons in our DFT code. If that leaves no O or no metal, the most changed one is added, which is that within 4 Å whose 1s level the defect moves most, up or down. In, Ga and Zn count as bonded to O within 2.65, 2.35 and 2.5 Å, and to H within 2.45, 2.2 and 2.25, and H to O within 1.3.", "film's_making": "The film is modelled by 8 cubic, periodic and stoichiometric cells of 168 atoms, with no surface and no hydrogen of their own. A learned potential cooled each from a melt, at 30 K/ps from 1,900 to 700 K, at no pressure. Most compositions were cooled more slowly, but those like this one then tend to crystallise. r²SCAN relaxed the cells to zero pressure, though a cube keeps a shear stress of about 1 GPa, and aged them: it put a vacancy (neutral, and +2) or a proton at each O, or a hydride beside each metal atom, relaxed, undid that and relaxed again, and kept any form that was over 0.04 eV lower with no O–O or metal–metal bond. A wider search can still find lower ones. A sputtered or ALD film isn't made so, and its structure may differ.", "known_errors": "Against PySCF's r²SCAN with all electrons in 11 small molecules, the gradients at In, Ga and Zn were on average 10 to 12% too small with the usual potentials, and 2 to 4% with semicore ones, which free the next s and p shells. With either they were about 4% too small at O, and 3% too large at H. In four cells of amorphous InGaZnO₄, semicore potentials raised In's by 10%, Ga's by 9% and Zn's by 4%. No value here is corrected for that. In five defects' cells with the usual potentials, a cutoff of 600 eV or four k-points moved an element's in r²SCAN by under 1% on average. No larger cell was tried, and no second code has repeated a film.", "lab_check": "Against seven measured couplings of Zn, Ga and O in crystalline oxides and hydroxides, r²SCAN's median miss was 20%, which misses our bar of 15%, LAK's 20% and HSE06's 18%. r²SCAN's were 20 to 26% too small at three Ga, 43% at the one Zn, and up to 17% too large at three O. With semicore potentials, which we tried afterwards, its median miss was 18%. We found none at In or H, or in a film.", "series": "Quadrupole couplings: added H atoms in amorphous In–Zn oxide (In:Zn = 2:1)", "cell": {"name": "cell 2, site 166", "atoms_with_no_defect": "In48 Zn24 O96", "side_Å": 13.0, "film's_density_g/cm³": 6.48}, "charge": "+1", "hydrogen_is": "a hydroxyl", "atoms_within_4_Å_of_the_defect_or_described_below,_by_their_numbers_in_this_cell,_xyz_in_Å": "H 168: 0.00 0.00 0.00; O 105: -0.56 0.78 -0.17; O 166: 1.30 -1.69 -0.12; O 161: -1.03 -1.72 1.66; Zn 65: 1.68 -0.87 -1.89; In 37: -2.65 0.37 0.31; O 95: 2.51 1.12 0.31; In 25: -0.99 1.20 -2.39; O 149: 1.23 0.87 -2.47; Zn 51: 1.40 2.39 -1.02; In 22: -0.63 2.61 1.72; In 29: 0.96 -2.37 1.94; O 96: -2.15 1.22 2.13; O 152: 0.38 1.28 3.12; O 112: 0.44 -2.22 -2.61; In 8: -1.20 -0.34 3.22; In 11: 3.34 -0.98 0.44; O 101: 2.49 -0.96 2.41; O 78: -2.07 -0.63 -2.89; In 38: 2.40 1.16 2.44; In 35: 0.36 -3.50 -0.95; O 138: -3.04 1.42 -1.48; O 125: 0.73 3.63 0.46; O 92: -0.28 3.13 -2.08; O 97: -3.47 -1.40 -0.47; Zn 49: -2.65 -2.67 1.00", "about_this_form": ["A wider search in r²SCAN has since found a lower form at this site and charge."], "nuclei": [{"nucleus": "²H of atom 168", "is": "a hydroxyl's H", "neighbours_(and_how_many_O_each_metal_has)": "nearest O at 0.978 and 2.14 Å; its O has In at 2.18 Å (5 O), In at 2.30 Å (6 O), In at 2.63 Å (6 O)", "C_Q_MHz": {"r²SCAN": 0.26, "LAK": 0.259, "HSE06": 0.261}, "η": {"r²SCAN": 0.02, "LAK": 0.02, "HSE06": 0.02}}, {"nucleus": "¹⁷O of atom 105", "is": "a hydroxyl's O", "neighbours_(and_how_many_O_each_metal_has)": "In at 2.18 Å (5 O), In at 2.30 Å (6 O), In at 2.63 Å (6 O); H at 0.978 Å", "from_the_defect_Å": 0.98, "in_the_perfect_film": "Zn at 2.04 Å (4 O), In at 2.11 Å (5 O), In at 2.20 Å (6 O), In at 2.57 Å (6 O)", "moved_from_there_Å": 0.2, "in_the_perfect_film_in_r²SCAN": {"C_Q_MHz": 1.9, "η": 0.61}, "C_Q_MHz": {"r²SCAN": -5.54, "LAK": -5.83, "HSE06": -5.57}, "η": {"r²SCAN": 0.08, "LAK": 0.08, "HSE06": 0.08}}, {"nucleus": "⁶⁷Zn of atom 51", "is": "the most changed metal within 4 Å", "neighbours": "O at 2.05, 2.11, 2.13, 2.13 and 2.15 Å; nearest metal In at 2.92 Å", "from_the_defect_Å": 2.95, "in_the_perfect_film": "O at 1.97, 1.97, 2.03 and 2.07 Å; nearest metal In at 2.88 Å", "moved_from_there_Å": 0.25, "in_the_perfect_film_in_r²SCAN": {"C_Q_MHz": -17.6, "η": 0.12}, "C_Q_MHz": {"r²SCAN": 16.0, "LAK": 16.4, "HSE06": 16.1}, "η": {"r²SCAN": 0.32, "LAK": 0.32, "HSE06": 0.3}}], "other_atoms_within_4_Å": {"columns": "the atom (and its neighbours), its distance from the defect in Å, C_Q in MHz in the perfect film in r²SCAN, the same here in r²SCAN, LAK and HSE06, and η here in r²SCAN", "rows": ["O 166 (In3Zn) 2.14 3.32 3.76 3.47 3.97 0.68", "O 161 (In2Zn) 2.61 5.31 5.18 4.80 5.45 0.49", "Zn 65 (4 O) 2.68 -27.2 28.8 29.4 29.2 0.81", "In 37 (5 O) 2.70 218 -214 -212 -225 0.95", "O 95 (In3Zn) 2.77 3.02 3.78 3.60 3.97 0.72", "In 25 (6 O) 2.85 -170 192 191 204 0.89", "O 149 (In2Zn2) 2.89 2.42 -1.19 -1.15 -1.24 0.66", "In 22 (6 O) 3.19 -185 -163 -162 -170 0.77", "In 29 (5 O) 3.21 227 210 208 220 0.70", "O 96 (In4) 3.27 0.76 0.94 0.93 0.95 0.78", "O 152 (In3Zn) 3.39 -1.48 -1.43 -1.36 -1.55 0.59", "O 112 (In2Zn2) 3.45 -3.22 3.39 3.20 3.49 0.18", "In 8 (5 O) 3.46 194 221 218 232 0.64", "In 11 (6 O) 3.51 278 247 245 258 0.22", "O 101 (In3) 3.59 3.15 3.45 3.17 3.65 0.80", "O 78 (In2Zn2) 3.61 -3.16 -3.30 -3.16 -3.47 0.77", "In 38 (5 O) 3.61 -115 -161 -160 -170 0.37", "In 35 (5 O) 3.65 213 207 205 221 0.57", "O 138 (In4) 3.67 -1.85 -1.44 -1.39 -1.49 0.32", "O 125 (In3Zn) 3.73 -2.24 -2.30 -2.24 -2.41 0.95", "O 92 (In2Zn2, was In2Zn) 3.77 -2.67 -1.87 -1.71 -1.99 0.21", "O 97 (In3Zn) 3.77 2.31 2.66 2.53 2.75 0.62", "Zn 49 (4 O) 3.89 -21.0 -21.9 -22.2 -22.9 0.57"]}, "run_times": ["r²SCAN ground state, with core levels and field gradients, in VASP, 2 runs (168 to 169 atoms): 731 to 929 s each on 16 vCPUs (AMD EPYC).", "LAK ground state, with core levels and field gradients, in VASP (169 atoms): 657 s on 16 vCPUs (Intel Xeon).", "HSE06 ground state, with core levels and field gradients, in VASP (169 atoms): 1,999 s on 16 vCPUs (Intel Xeon)."]}